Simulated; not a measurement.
{"series": "Capture at the (+1/0) level of Fe_i in silicon, alone and with a neighbouring defect", "what_changes": "the neighbour", "about": "These values are gathered from the members' own records, and the series may have further members that aren't given here. A pair of members is compared in the methods that have both. The methods disagree on it if two put it in opposite orders, each by more than any stated margin, and it's otherwise too close to tell if one is within that margin. Signs are counted likewise. A percentage is null where the mean size is within the margin. Agreement between methods doesn't show that they're right.", "quantities": [{"quantity": "the level above the valence band, in eV", "methods_and_checks": ["DFT, in supercells of 120 to 224 sites, with the screened hybrid HSE06, r²SCAN with 1/ε∞ of exact exchange (DD-r²SCAN), the middle-range hybrid HISS and plain r²SCAN. Each has its own band edges and its own curves, along the line between the two charges' minima. A small v is a vacancy. HSE06's levels passed their lab check, missing 55 measured ones, mostly in Si, Ge and GaN, by 0.13 eV on average (10% of the gap), while HISS's and r²SCAN's failed it. HSE06's differences within a host missed by 0.14 eV, nearly their own mean size, its only three in oxides were about 0.4 eV too shallow, and no gate oxide or silicon nitride was checked."], "members": [{"member": "Fe_i", "note": "Its own record has further notes.", "HSE06": 0.75, "DD-r²SCAN": 0.51, "r²SCAN": 0.14}, {"member": "B_Si–Fe_i", "note": "Its own record has further notes. It's outside the gap in r²SCAN.", "HSE06": 0.08, "DD-r²SCAN": 0.02, "HISS": 0.21, "r²SCAN": -0.13}, {"member": "Al_Si–Fe_i", "note": "It's outside the gap in r²SCAN.", "HSE06": 0.18, "DD-r²SCAN": 0.14, "r²SCAN": -0.01}, {"member": "Ga_Si–Fe_i", "note": "Its own record has further notes.", "HSE06": 0.24, "DD-r²SCAN": 0.19, "r²SCAN": 0.02}, {"member": "Ge_Si–Fe_i", "note": "Its own record has further notes.", "HSE06": 0.78, "DD-r²SCAN": 0.54, "HISS": 1.19, "r²SCAN": 0.17}, {"member": "In_Si–Fe_i", "note": "It's outside the gap in r²SCAN.", "HSE06": 0.17, "HISS": 0.26, "r²SCAN": -0.07}, {"member": "Sn_Si–Fe_i", "note": "Its own record has further notes.", "HSE06": 0.88, "DD-r²SCAN": 0.65, "HISS": 1.29}, {"member": "Au_Si–Fe_i", "note": "Its own record has further notes.", "HISS": 0.55, "r²SCAN": 0.26}]}, {"quantity": "the mean of the two charges' relaxation energies, in eV", "methods_and_checks": ["DFT, in supercells of 120 to 224 sites, with the screened hybrid HSE06, r²SCAN with 1/ε∞ of exact exchange (DD-r²SCAN), the middle-range hybrid HISS and plain r²SCAN. Each has its own band edges and its own curves, along the line between the two charges' minima. A small v is a vacancy. These missed their lab check: 20 in HSE06, mostly in GaN, were too large by 0.17 eV on average (53% of their mean), as an offset and not a factor, though changes within a host were good to 28%."], "members": [{"member": "Fe_i", "note": "Its own record has further notes.", "r²SCAN": 0.08}, {"member": "B_Si–Fe_i", "note": "Its own record has further notes. r²SCAN's rests on an extended curve.", "DD-r²SCAN": 0.09, "r²SCAN": 0.03}, {"member": "Al_Si–Fe_i", "r²SCAN": 0.08}, {"member": "Ga_Si–Fe_i", "note": "Its own record has further notes.", "HSE06": 0.08, "DD-r²SCAN": 0.08, "HISS": 0.09, "r²SCAN": 0.06}, {"member": "Ge_Si–Fe_i", "note": "Its own record has further notes.", "r²SCAN": 0.08}, {"member": "In_Si–Fe_i", "note": "r²SCAN's rests on an extended curve.", "HSE06": 0.08, "DD-r²SCAN": 0.07, "HISS": 0.08, "r²SCAN": 0.06}, {"member": "Sn_Si–Fe_i", "note": "Its own record has further notes.", "r²SCAN": 0.09}, {"member": "Au_Si–Fe_i", "note": "Its own record has further notes.", "r²SCAN": 0.09}]}, {"quantity": "the classical barrier to capturing an electron, in eV, where the level is in the gap and the curves give one under 2.5", "methods_and_checks": ["DFT, in supercells of 120 to 224 sites, with the screened hybrid HSE06, r²SCAN with 1/ε∞ of exact exchange (DD-r²SCAN), the middle-range hybrid HISS and plain r²SCAN. Each has its own band edges and its own curves, along the line between the two charges' minima. A small v is a vacancy. These missed their lab check: half of 16 in HSE06 were 0.12 to 2.3 eV where the measured activation energy is under 0.09, so a high one doesn't show that the real capture is slow."], "members": [{"member": "Fe_i", "note": "Its own record has further notes. DD-r²SCAN's and r²SCAN's rest on an extended curve.", "HISS": 0.05}, {"member": "B_Si–Fe_i", "note": "Its own record has further notes. HSE06's rests on an extended curve."}, {"member": "Al_Si–Fe_i", "note": "HSE06's is over 2.5."}, {"member": "Ga_Si–Fe_i", "note": "Its own record has further notes. HSE06's, DD-r²SCAN's, HISS's and r²SCAN's rest on an extended curve."}, {"member": "Ge_Si–Fe_i", "note": "Its own record has further notes. DD-r²SCAN's and r²SCAN's rest on an extended curve.", "HISS": 0.03}, {"member": "In_Si–Fe_i", "note": "HSE06's is over 2.5."}, {"member": "Sn_Si–Fe_i", "note": "Its own record has further notes. HSE06's, DD-r²SCAN's and r²SCAN's rest on an extended curve.", "HSE06": 0.06, "HISS": 0.0}, {"member": "Au_Si–Fe_i", "note": "Its own record has further notes. HSE06's is not found, as too few points count."}]}, {"quantity": "the classical barrier to capturing a hole, in eV, where the level is in the gap and the curves give one under 2.5", "methods_and_checks": ["DFT, in supercells of 120 to 224 sites, with the screened hybrid HSE06, r²SCAN with 1/ε∞ of exact exchange (DD-r²SCAN), the middle-range hybrid HISS and plain r²SCAN. Each has its own band edges and its own curves, along the line between the two charges' minima. A small v is a vacancy. These missed their lab check: half of 16 in HSE06 were 0.12 to 2.3 eV where the measured activation energy is under 0.09, so a high one doesn't show that the real capture is slow."], "members": [{"member": "Fe_i", "note": "Its own record has further notes. HSE06's, DD-r²SCAN's, HISS's and r²SCAN's rest on an extended curve.", "r²SCAN": 0.01}, {"member": "B_Si–Fe_i", "note": "Its own record has further notes. HSE06's and HISS's rest on an extended curve.", "HSE06": 0.0, "DD-r²SCAN": 0.01, "HISS": 0.03}, {"member": "Al_Si–Fe_i", "note": "HSE06's, DD-r²SCAN's and HISS's rest on an extended curve.", "HSE06": 0.02, "DD-r²SCAN": 0.01}, {"member": "Ga_Si–Fe_i", "note": "Its own record has further notes. HSE06's, DD-r²SCAN's and HISS's rest on an extended curve.", "DD-r²SCAN": 0.05, "r²SCAN": 0.01}, {"member": "Ge_Si–Fe_i", "note": "Its own record has further notes. HSE06's, DD-r²SCAN's and r²SCAN's rest on an extended curve.", "r²SCAN": 0.03}, {"member": "In_Si–Fe_i", "note": "HSE06's, DD-r²SCAN's and HISS's rest on an extended curve.", "HSE06": 0.03, "DD-r²SCAN": 0.01}, {"member": "Sn_Si–Fe_i", "note": "Its own record has further notes. HSE06's, DD-r²SCAN's and r²SCAN's rest on an extended curve."}, {"member": "Au_Si–Fe_i", "note": "Its own record has further notes. HSE06's, DD-r²SCAN's and HISS's rest on an extended curve."}]}]}